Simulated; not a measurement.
{"formula": "K2Mg(SO4)2·6H2O", "space_group": "P2_1/c", "property": "dielectric response", "method": {"name": "r²SCAN perturbation theory, at 0 K", "program": "dft"}, "notes": ["Harmonic stretches of bonds to H lie several per cent above the real ones.", "Any group that turns in the real crystal, and would add to the static permittivity, is held here in one orientation.", "The indices and the reflectance, at normal incidence, hold well below the gap and above the vibrations, and the polarisability is by Clausius and Mossotti's relation. A single permittivity is a mean over directions, and the single index and the reflectance follow from the mean electronic permittivity. The principal indices are listed lowest first, and the birefringence is their spread.", "Tensors have x along a and y in the plane of a and b, and a Born tensor is that of the atom at its site's listed position, with a row for each direction of the field. An element's sites are numbered in the structure's order.", "The listed frequencies are harmonic, at Γ and transverse, with each degenerate set given once. Stability away from Γ wasn't calculated.", "The remaining notes are on the crystal's structure and ground state.", "The gap in r²SCAN is typically 20 to 30% too narrow, by our tests."], "values": {"static_permittivity": 5.24, "electronic_permittivity": 2.18, "ionic_permittivity": 3.06, "refractive_index": 1.48, "principal_refractive_indices": [1.469, 1.471, 1.485], "birefringence": 0.016, "reflectance_below_the_gap": 0.037, "electronic_polarisability_Å3_per_formula_unit": 21.8, "static_permittivity_tensor": [[5.15, 0, -0.02], [0, 5.32, 0], [-0.02, 0, 5.25]], "electronic_permittivity_tensor": [[2.16, 0, -0.01], [0, 2.16, 0], [-0.01, 0, 2.2]], "born_charges_e": [{"site": "K", "mean": 1.18, "tensor": [[1.23, 0.01, 0.02], [0, 1.21, 0.08], [-0.02, 0.07, 1.12]]}, {"site": "Mg", "mean": 2.02, "tensor": [[1.85, -0.11, 0.07], [-0.15, 2.06, -0.06], [-0.04, 0.02, 2.16]]}, {"site": "H1", "mean": 0.6, "tensor": [[0.4, 0.3, -0.11], [0.16, 1.03, -0.2], [-0.09, -0.23, 0.36]]}, {"site": "H2", "mean": 0.65, "tensor": [[0.4, -0.07, 0.2], [-0.04, 0.32, -0.08], [0.34, -0.19, 1.21]]}, {"site": "H3", "mean": 0.57, "tensor": [[0.79, -0.16, -0.4], [-0.12, 0.4, 0.08], [-0.3, 0.09, 0.53]]}, {"site": "H4", "mean": 0.61, "tensor": [[1.05, -0.12, 0.28], [0.03, 0.38, 0.02], [0.33, -0.05, 0.41]]}, {"site": "H5", "mean": 0.64, "tensor": [[0.31, 0.02, 0.04], [0.13, 1.17, 0.37], [0.07, 0.35, 0.44]]}, {"site": "H6", "mean": 0.64, "tensor": [[0.48, -0.07, -0.25], [-0.03, 0.31, -0.05], [-0.31, 0.05, 1.14]]}, {"site": "S", "mean": 3.31, "tensor": [[3.36, -0.14, 0.1], [-0.02, 3.23, 0.05], [-0.19, 0.01, 3.35]]}, {"site": "O1", "mean": -1.13, "tensor": [[-0.86, 0.06, 0.05], [0, -1.2, -0.07], [-0.01, -0.15, -1.34]]}, {"site": "O2", "mean": -1.5, "tensor": [[-2.21, 0.44, 0.26], [0.4, -1.27, -0.07], [0.3, -0.11, -1.02]]}, {"site": "O3", "mean": -1.07, "tensor": [[-1.33, 0.09, -0.01], [-0.02, -0.94, -0.1], [-0.07, -0.09, -0.94]]}, {"site": "O4", "mean": -1.41, "tensor": [[-0.97, 0.06, 0.02], [0.07, -1.12, -0.44], [0.01, -0.44, -2.16]]}, {"site": "O5", "mean": -1.15, "tensor": [[-0.99, 0, 0.07], [-0.1, -1.21, -0.16], [0.14, -0.22, -1.27]]}, {"site": "O6", "mean": -1.52, "tensor": [[-1.26, 0.15, -0.25], [0.15, -1.38, 0.53], [-0.19, 0.54, -1.92]]}, {"site": "O7", "mean": -1.43, "tensor": [[-1.34, -0.49, -0.04], [-0.47, -1.96, 0.03], [0.02, 0.09, -0.98]]}], "infrared_active_frequencies_cm-1": [46, 54, 58, 78, 83, 91, 103, 105, 112, 114, 119, 122, 127, 127, 133, 147, 153, 163, 165, 182, 183, 184, 185, 200, 205, 211, 220, 248, 257, 259, 273, 275, 280, 400, 407, 422, 423, 437, 437, 457, 458, 497, 502, 573, 581, 604, 604, 609, 609, 619, 624, 640, 652, 664, 675, 743, 763, 789, 794, 799, 832, 863, 863, 903, 905, 926, 926, 976, 976, 1077, 1081, 1099, 1102, 1135, 1149, 1653, 1654, 1675, 1677, 1689, 1692, 3298, 3302, 3356, 3359, 3392, 3394, 3396, 3401, 3452, 3461, 3490, 3495], "permittivity_that_each_adds": [0.06, 0.05, 0.01, 0.1, 0.07, 0.24, 0.03, 0.0, 0.08, 0.02, 0.34, 0.01, 0.01, 0.11, 0.08, 0.17, 0.08, 0.14, 0.02, 0.14, 0.01, 0.07, 0.05, 0.13, 0.03, 0.1, 0.0, 0.02, 0.01, 0.02, 0.0, 0.08, 0.01, 0.03, 0.02, 0.02, 0.01, 0.0, 0.01, 0.01, 0.0, 0.03, 0.0, 0.03, 0.0, 0.02, 0.0, 0.01, 0.01, 0.0, 0.05, 0.03, 0.0, 0.03, 0.02, 0.02, 0.02, 0.02, 0.02, 0.0, 0.02, 0.01, 0.01, 0.0, 0.01, 0.0, 0.0, 0.0, 0.0, 0.0, 0.08, 0.06, 0.01, 0.06, 0.01, 0.0, 0.0, 0.0, 0.0, 0.0, 0.0, 0.02, 0.0, 0.0, 0.01, 0.01, 0.0, 0.01, 0.01, 0.01, 0.0, 0.01, 0.0], "other_optical_frequencies_cm-1": [46, 53, 67, 68, 78, 88, 88, 95, 106, 118, 119, 122, 123, 126, 135, 135, 140, 150, 153, 163, 176, 188, 190, 199, 236, 238, 255, 273, 281, 288, 312, 313, 330, 332, 390, 393, 441, 442, 459, 471, 587, 595, 607, 608, 610, 613, 625, 625, 657, 664, 669, 669, 754, 765, 795, 797, 797, 801, 851, 860, 890, 910, 920, 921, 977, 978, 1075, 1080, 1082, 1110, 1131, 1158, 1651, 1657, 1675, 1680, 1687, 1694, 3298, 3308, 3360, 3364, 3388, 3392, 3394, 3443, 3457, 3466, 3496, 3503], "highest_polar_longitudinal_frequency_cm-1": 3528}, "measured": ["Measured: refractive index 1.4629 (picromerite, at 589 nm).", "Measured: refractive index 1.4629 (picromerite, at 589 nm, anisotropic crystal).", "Measured: size of the birefringence 0.015 (picromerite)."], "structure": {"cell": {"a": 6.131, "b": 12.131, "c": 9.009, "beta": 104.36}, "sites": [["K", "4e", 0.3408, 0.1582, 0.6329], ["Mg", "2a", 0, 0, 0], ["H", "4e", 0.0048, 0.6914, 0.6426], ["H", "4e", 0.0751, 0.6014, 0.7694], ["H", "4e", 0.0906, 0.1235, 0.2519], ["H", "4e", 0.3217, 0.0859, 0.2218], ["H", "4e", 0.3362, 0.6453, 0.5261], ["H", "4e", 0.342, 0.5605, 0.3959], ["S", "4e", 0.2791, 0.6337, 0.088], ["O", "4e", 0.0289, 0.1157, 0.8314], ["O", "4e", 0.0554, 0.6708, 0.1058], ["O", "4e", 0.1676, 0.1086, 0.1711], ["O", "4e", 0.2536, 0.5757, 0.9407], ["O", "4e", 0.296, 0.5694, 0.4918], ["O", "4e", 0.3841, 0.5573, 0.2146], ["O", "4e", 0.4305, 0.7303, 0.0951]], "relaxed_in": "r²SCAN", "starting_structure": "a measured one from the Crystallography Open Database"}, "ground_state": {"method": "r²SCAN", "program": "dft", "energy_above_hull_meV_per_atom": 0, "magnetic_order": "none"}, "notes_on_the_results": {"notes": ["Of the 3.06 that the ions add to the mean permittivity, 0.34 comes from the vibration at 119 cm⁻¹ (kinetic energy 65% K and 28% O). The lowest vibration that adds 0.1 or more is at 91 cm⁻¹ (48% O and 46% K), and adds 0.24. The polar vibrations' mean frequency, weighted by what each adds and taken over inverse squares, is 138 cm⁻¹. That leaves out those under 54 cm⁻¹, which together add only 0.06.", "The lowest optical vibration's kinetic energy is 49% O, 35% K and 13% S, and the highest one's 94% H.", "The structure's symmetry forbids piezoelectricity."], "on_the_method": {"known_error": "In our tests against measurements, in r²SCAN, electronic permittivities of main-group and closed-shell compounds were typically 4% too high (65 crystals), and static ones under 20 were 4% off (85, mostly measured at room temperature), but no tested crystal was molecular or hydrogen-bonded."}}, "run_times": {"this_property": ["r²SCAN DFPT Γ-point phonons, permittivity and Born charges with their ground state (62 atoms, 20 k-points, further k-points of its own for the field's response): 6.5 min on 16 vCPUs (Intel Xeon)."]}}